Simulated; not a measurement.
{"material": "amorphous SiO₂/largely crystalline HfO₂ with an oxide layer of 75% Hg and 25% Ta", "family": "dipole layers between amorphous silica and largely crystalline hafnia", "design": {"dopant": "Hg", "codopant": "Ta", "share": 25}, "added_cations_1e14_per_cm2": {"Hg": 5.44, "Ta": 1.81}, "method": "Learned potentials made this structure. NEP89 quenched the two films, and PET-MAD relaxed them, and then, with every mass set to 25 u, melted the middle of the stack at 5000 K, held it at 3200 K for 4.5 ps, cooled it to 1400 K in 9 ps and then to 100 K, and relaxed it. r²SCAN at 500 eV (PAW, Γ point, dipole correction) then relaxed it for up to 12 steps, towards 0.12 eV/Å. Atoms tagged 0 stayed where the potentials put them, and those tagged 2 moved as one body. The undoped stacks' and crystalline oxides' values were calculated beforehand in the DFT code, with the same PAW files. A threshold shift is the vacuum step of a blank, which is the same stack with a layer of HfO₂, less this stack's.", "check_against_measurements": "This method missed its check: for six elements, differences between mean shifts were 0.32 V off, where 0.25 was allowed and predicting no change gives 0.44. That supports a large change's direction, and not its size. The other quantities are unchecked. No measured shift was compared for Hg.", "limits": "There is no silicon channel, gate metal or fixed charge, and the layer was put at the interface by hand. The potentials have no explicit long-range electrostatics. PET-MAD's energies favour large dipoles more than r²SCAN's do, so it probably exaggerates differences between layers. The slab's free faces can set its gap. The melt's height is fixed by an assumed volume for each oxide, which the added thickness mostly repeats.", "note": "This is one small glass. Its step scatters from glass to glass by 0.6 to 1.2 V, depending on the layer, so only the mean of many is a prediction. A state's shares are as the DFT code divides it among the atoms, and another division would give other shares.", "zero_of_the_shifts": "The blank only adds HfO₂ to HfO₂, which should shift nothing, yet its vacuum step lies 0.26 ± 0.05 V from that of the stack with no layer, for an unknown cause. So the zero of these shifts is unsure by about that much, and those from the blank were mostly more negative than the measured ones.", "left_out_of_the_mean_because": "the gap was under 0.2 eV", "r2SCAN": {"vacuum_step_hafnia_less_silica_eV": -1.602, "slab_gap_eV": 0.021, "highest_filled_state_shares": {"O": 0.96, "Si": 0.04, "Hf": 0.0, "Hg": 0.0, "Ta": 0.0}, "lowest_empty_state_shares": {"O": 0.69, "Si": 0.01, "Hf": 0.01, "Hg": 0.29, "Ta": 0.01}, "threshold_shift_V": 0.835, "largest_force_left_eV_per_angstrom": 0.918, "dopants": {"Hg": {"effective_coordination_number": 2.46, "oxygen_bond_angstrom": 2.159, "share_of_its_oxygens_on_Si": 0.15, "share_of_its_oxygens_on_Hf": 0.69}, "Ta": {"effective_coordination_number": 5.65, "oxygen_bond_angstrom": 1.967, "share_of_its_oxygens_on_Si": 0.08, "share_of_its_oxygens_on_Hf": 0.75}}, "Si_O_Si_bridges": 46, "oxygens_on_one_Si": 4, "O_O_bonds": 0}, "structure_from_the_learned_potentials": {"cell_angstrom": [10.5, 10.5, 29.0], "elements": "O Si Si O O Si Si O O Si O O O O O O Si Si O O O O O Si O O O O O Si O O Si Si Si O O O O O Si O Si O O Si O Si O O O O O O Si Si Si O Si O Si O O O O O Si Si Si O O O O O Hf O O O O O Hf O Hf O Hf O O O O Hf O O O O O Hf O Hf Hf O Hf O O Hf Hf O O O O Hf O O Hf O O Hf Hf O Hf Hf O Hf Hf O O O Hf O O O O Hf O Hf O O Hf Hf O O O O O O O O O Hg O O O Ta Hg Hg Ta Hg Hg Hg O O O O O", "tags": "1000100101101101111100110000111110100111001011001001100111001011001001112222122121212212112222211222212112121122122112121111112121122112221111111111111111111111111", "positions_angstrom": [[0.272, 4.45, 9.846], [0.858, 0.258, 6.427], [0.683, 7.931, 6.079], [0.767, 7.976, 7.71], [8.02, 4.433, 14.164], [5.648, 7.048, 6.334], [1.409, 3.101, 6.492], [4.273, 7.168, 9.745], [6.904, 7.275, 5.282], [2.764, 2.191, 11.798], [0.361, 8.288, 12.042], [8.52, 2.298, 7.955], [4.366, 2.28, 11.483], [6.578, 0.884, 11.907], [2.857, 6.079, 7.799], [4.358, 10.358, 10.625], [1.713, 7.398, 11.818], [5.344, 1.138, 10.855], [8.626, 7.564, 11.186], [2.025, 9.398, 9.974], [10.346, 3.455, 6.234], [1.143, 9.414, 5.545], [2.394, 3.39, 12.833], [9.603, 8.859, 11.173], [4.306, 6.373, 5.678], [8.108, 4.556, 6.733], [7.948, 8.412, 7.366], [8.141, 2.042, 5.482], [8.977, 10.237, 11.817], [7.426, 2.45, 9.158], [8.377, 4.884, 11.59], [1.808, 6.844, 10.293], [5.672, 7.773, 10.358], [8.178, 8.204, 5.746], [8.179, 1.175, 11.746], [1.36, 10.481, 7.95], [1.685, 6.778, 5.552], [1.841, 2.362, 10.503], [8.392, 1.959, 10.355], [2.898, 8.488, 12.16], [8.206, 0.493, 6.035], [6.148, 6.028, 7.482], [8.87, 3.973, 12.848], [6.993, 0.261, 7.13], [1.831, 6.116, 12.836], [2.928, 9.856, 11.235], [1.627, 2.932, 8.079], [8.802, 3.104, 6.558], [10.009, 9.199, 9.639], [5.395, 8.51, 7.063], [6.852, 3.969, 8.984], [8.702, 2.328, 12.785], [6.364, 8.942, 9.365], [9.749, 0.4, 6.549], [2.838, 5.842, 6.205], [1.601, 3.656, 9.547], [8.092, 6.141, 10.593], [6.491, 6.376, 10.537], [6.639, 9.308, 7.799], [1.596, 1.596, 5.859], [1.474, 4.608, 13.396], [2.412, 4.269, 5.92], [5.65, 8.464, 11.808], [6.048, 1.58, 9.437], [9.667, 7.594, 5.556], [8.064, 9.692, 5.04], [3.024, 6.164, 9.414], [0.899, 9.18, 8.8], [7.376, 5.182, 8.05], [8.444, 5.96, 9.011], [10.428, 4.28, 13.121], [2.98, 4.591, 9.815], [4.59, 6.57, 22.148], [4.26, 8.319, 23.959], [3.111, 10.07, 23.533], [7.069, 4.82, 23.913], [5.662, 2.979, 18.59], [9.513, 8.323, 23.956], [7.112, 10.073, 21.953], [9.67, 4.748, 16.517], [0.448, 1.32, 22.427], [6.004, 10.005, 18.418], [5.704, 4.819, 22.435], [8.102, 9.66, 14.811], [3.114, 3.069, 23.531], [1.817, 4.825, 23.909], [2.636, 1.512, 15.252], [7.117, 6.564, 21.951], [3.33, 1.275, 20.203], [7.414, 10.123, 19.846], [4.588, 3.07, 22.14], [4.586, 10.072, 22.149], [9.839, 6.573, 22.143], [1.815, 1.32, 23.899], [9.512, 4.825, 23.96], [2.118, 10.073, 19.847], [3.323, 4.616, 19.739], [8.368, 6.57, 23.536], [5.702, 1.322, 22.438], [9.51, 1.316, 23.955], [8.366, 3.071, 23.541], [5.972, 1.229, 20.277], [1.862, 3.074, 21.947], [2.172, 2.987, 19.81], [4.63, 8.347, 18.685], [7.118, 3.07, 21.955], [8.793, 6.718, 18.287], [9.838, 3.074, 22.151], [0.703, 1.354, 20.18], [9.982, 8.357, 18.754], [9.832, 10.07, 22.138], [7.071, 8.32, 23.905], [9.957, 4.936, 18.541], [1.862, 10.067, 21.946], [1.866, 6.569, 21.947], [7.33, 3.116, 19.81], [7.37, 6.615, 19.812], [4.257, 1.324, 23.959], [4.881, 4.911, 18.22], [3.114, 6.569, 23.534], [0.694, 8.33, 20.349], [2.062, 2.939, 16.412], [2.184, 6.439, 19.811], [0.777, 9.987, 18.345], [0.769, 4.834, 20.303], [0.874, 3.328, 18.246], [0.453, 4.824, 22.432], [3.626, 6.602, 18.355], [1.819, 8.322, 23.903], [8.498, 8.376, 20.165], [0.811, 6.637, 18.345], [8.366, 10.069, 23.535], [7.068, 1.324, 23.914], [9.983, 1.321, 18.478], [5.927, 8.257, 20.316], [4.259, 4.816, 23.954], [0.452, 8.324, 22.428], [5.7, 8.321, 22.435], [3.782, 8.246, 16.254], [3.19, 8.293, 20.125], [6.006, 4.963, 20.179], [8.507, 4.865, 20.022], [3.533, 10.059, 18.362], [6.082, 6.84, 18.154], [2.457, 0.609, 12.191], [5.086, 1.116, 16.689], [0.255, 1.634, 16.557], [6.58, 0.139, 15.742], [8.815, 10.079, 18.247], [8.704, 3.108, 18.246], [3.103, 2.218, 18.026], [8.067, 3.91, 16.017], [3.116, 10.116, 15.684], [2.852, 6.408, 15.834], [4.741, 1.192, 18.569], [6.342, 7.83, 13.586], [6.572, 7.105, 16.014], [9.646, 0.353, 15.404], [3.593, 4.385, 16.792], [1.765, 4.642, 15.009], [8.48, 1.375, 20.012], [6.556, 4.696, 16.81], [7.955, 2.124, 15.852]]}, "structure_after_r2SCAN": {"cell_angstrom": [10.5, 10.5, 29.0], "elements": "O Si Si O O Si Si O O Si O O O O O O Si Si O O O O O Si O O O O O Si O O Si Si Si O O O O O Si O Si O O Si O Si O O O O O O Si Si Si O Si O Si O O O O O Si Si Si O O O O O Hf O O O O O Hf O Hf O Hf O O O O Hf O O O O O Hf O Hf Hf O Hf O O Hf Hf O O O O Hf O O Hf O O Hf Hf O Hf Hf O Hf Hf O O O Hf O O O O Hf O Hf O O Hf Hf O O O O O O O O O Hg O O O Ta Hg Hg Ta Hg Hg Hg O O O O O", "tags": "1000100101101101111100110000111110100111001011001001100111001011001001112222122121212212112222211222212112121122122112121111112121122112221111111111111111111111111", "positions_angstrom": [[0.472, 4.338, 10.053], [0.858, 0.258, 6.427], [0.683, 7.931, 6.079], [0.767, 7.976, 7.71], [8.01, 4.388, 14.053], [5.648, 7.048, 6.334], [1.409, 3.101, 6.492], [4.288, 7.195, 9.74], [6.904, 7.275, 5.282], [2.853, 2.13, 11.82], [0.39, 8.245, 12.022], [8.52, 2.298, 7.955], [4.477, 2.191, 11.645], [6.646, 0.758, 11.895], [2.857, 6.079, 7.799], [4.391, 10.311, 10.648], [1.746, 7.371, 11.769], [5.393, 1.079, 10.889], [8.644, 7.52, 11.203], [2.024, 9.392, 9.979], [10.346, 3.455, 6.234], [1.143, 9.414, 5.545], [2.392, 3.385, 12.722], [9.634, 8.811, 11.162], [4.306, 6.373, 5.678], [8.108, 4.556, 6.733], [7.948, 8.412, 7.366], [8.141, 2.042, 5.482], [9.032, 10.185, 11.837], [7.423, 2.445, 9.154], [8.363, 4.81, 11.492], [1.819, 6.819, 10.24], [5.69, 7.772, 10.357], [8.178, 8.204, 5.746], [8.226, 1.114, 11.712], [1.36, 10.481, 7.95], [1.685, 6.778, 5.552], [2.132, 2.243, 10.395], [8.407, 1.9, 10.322], [2.927, 8.45, 12.13], [8.206, 0.493, 6.035], [6.148, 6.028, 7.482], [8.876, 3.929, 12.76], [6.993, 0.261, 7.13], [1.866, 6.087, 12.75], [2.942, 9.828, 11.233], [1.627, 2.932, 8.079], [8.802, 3.104, 6.558], [10.008, 9.177, 9.636], [5.395, 8.51, 7.063], [6.852, 3.969, 8.984], [8.733, 2.273, 12.744], [6.384, 8.948, 9.379], [9.749, 0.4, 6.549], [2.838, 5.842, 6.205], [1.783, 3.582, 9.556], [8.095, 6.115, 10.566], [6.505, 6.374, 10.495], [6.639, 9.308, 7.799], [1.596, 1.596, 5.859], [1.459, 4.592, 13.286], [2.412, 4.269, 5.92], [5.658, 8.373, 11.862], [6.044, 1.585, 9.474], [9.667, 7.594, 5.556], [8.064, 9.692, 5.04], [3.067, 6.172, 9.394], [0.899, 9.18, 8.8], [7.376, 5.182, 8.05], [8.479, 5.941, 8.994], [10.423, 4.257, 12.99], [3.092, 4.59, 9.79], [4.589, 6.875, 21.892], [4.259, 8.624, 23.703], [3.11, 10.375, 23.277], [7.067, 5.125, 23.657], [5.66, 3.286, 18.337], [9.512, 8.628, 23.7], [7.11, 10.378, 21.698], [9.532, 5.08, 16.261], [0.446, 1.625, 22.171], [5.973, 10.345, 18.13], [5.703, 5.124, 22.179], [7.919, 9.776, 14.748], [3.113, 3.374, 23.275], [1.815, 5.13, 23.653], [2.484, 1.644, 15.038], [7.116, 6.869, 21.696], [3.333, 1.584, 19.953], [7.378, 10.402, 19.588], [4.586, 3.375, 21.884], [4.585, 10.378, 21.893], [9.837, 6.878, 21.887], [1.814, 1.625, 23.643], [9.511, 5.13, 23.704], [2.121, 10.371, 19.6], [3.31, 4.936, 19.484], [8.366, 6.875, 23.28], [5.701, 1.627, 22.182], [9.509, 1.621, 23.699], [8.364, 3.376, 23.285], [5.963, 1.53, 20.014], [1.861, 3.379, 21.691], [2.133, 3.318, 19.569], [4.611, 8.629, 18.358], [7.116, 3.376, 21.699], [8.685, 7.098, 17.882], [9.837, 3.379, 21.895], [0.698, 1.667, 19.917], [9.979, 8.678, 18.515], [9.83, 10.375, 21.882], [7.07, 8.625, 23.649], [9.964, 5.231, 18.259], [1.861, 10.372, 21.69], [1.865, 6.875, 21.691], [7.3, 3.416, 19.572], [7.304, 6.934, 19.567], [4.255, 1.63, 23.703], [4.871, 5.236, 18.016], [3.113, 6.874, 23.278], [0.72, 8.637, 20.082], [2.005, 3.133, 16.18], [2.152, 6.764, 19.566], [0.741, 10.3, 18.103], [0.767, 5.109, 20.028], [0.806, 3.613, 17.959], [0.452, 5.129, 22.176], [3.534, 6.907, 18.07], [1.818, 8.627, 23.647], [8.509, 8.647, 19.902], [0.711, 6.936, 18.133], [8.364, 10.374, 23.279], [7.067, 1.629, 23.658], [9.942, 1.591, 18.259], [5.938, 8.602, 20.026], [4.257, 5.121, 23.698], [0.45, 8.629, 22.172], [5.699, 8.626, 22.179], [4.003, 8.548, 15.97], [3.207, 8.597, 19.837], [6.0, 5.239, 19.947], [8.497, 5.209, 19.673], [3.498, 10.365, 18.091], [6.01, 7.054, 17.955], [2.475, 0.565, 12.214], [4.934, 1.495, 16.436], [0.124, 1.906, 16.274], [6.385, 0.421, 15.554], [8.771, 10.363, 17.99], [8.638, 3.388, 17.941], [3.081, 2.577, 17.819], [8.015, 3.978, 15.94], [3.147, 10.309, 15.407], [3.314, 6.539, 15.583], [4.697, 1.507, 18.361], [6.799, 8.057, 13.546], [7.692, 7.249, 15.985], [9.547, 0.521, 15.203], [3.625, 4.645, 16.512], [1.69, 4.666, 14.876], [8.463, 1.675, 19.747], [6.545, 4.956, 16.521], [7.852, 2.153, 15.774]]}, "run_times": ["melt and quench of 2 cells with the learned potential PET-MAD, 64 runs (163 atoms): 2,090 to 4,747 s each on 4 vCPUs (AMD EPYC, Intel Xeon).", "r²SCAN relaxation, 121 runs (163 atoms): 178 to 1,068 s each on 16 vCPUs (AMD EPYC, Intel Xeon).", "HSE06 single point, 3 runs (163 atoms): 569 to 988 s each on 16 vCPUs (AMD EPYC, Intel Xeon)."]}